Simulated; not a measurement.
{"formula": "Er2Ni2Pb", "space_group": "Cmmm", "property": "plasma frequency and Fermi velocity", "method": {"name": "r²SCAN", "program": "Our DFT code and BoltzTraP2 26.3.1", "known_error": "In our tests on 28 metals, its plasma frequencies missed the measured ones by 13% in the median and were mostly too high, most of all in the magnets Fe and FeSn, at 1.7 and 2.6 times the measured."}, "notes": ["BoltzTraP2 interpolated the bands from 2268 irreducible k-points. The sums over the Fermi surface are at 300 K, without spin–orbit coupling. The plasma frequency is Drude's, unscreened. All electrons are taken to have one mean free path λ, which isn't calculated. Correlations that make electrons heavier are left out.", "The remaining notes are on the crystal's structure and ground state.", "Er is calculated as trivalent, with its 4f electrons held in the core, so their moment and levels are left out. Its PAW file is pslibrary's, regenerated with an added f projector that was set by agreement with VASP.", "The ground state's values with spin–orbit coupling are our DFT code's without it, plus the changes that VASP finds in r²SCAN, since our DFT code can't add it with our PAW files that hold 4f electrons in the core."], "caution": "The crystal's structure or ground state is in some doubt; see the notes after the results.", "values": {"plasma_frequency_eV": 4.74, "rms_fermi_velocity_1e5_m_per_s": 5.52, "resistivity_times_mean_free_path_1e-16_ohm_m2": 13.3, "lowest_plasma_frequency_eV": 2.65, "highest_plasma_frequency_eV": 5.66, "resistivity_times_mean_free_path_along_best_axis_1e-16_ohm_m2": 10.4, "resistivity_times_mean_free_path_along_worst_axis_1e-16_ohm_m2": 29.8}, "structure": {"cell": {"a": 3.943, "b": 14.042, "c": 3.621}, "sites": [["Er", "4i", 0, 0.1409, 0], ["Ni", "4j", 0, 0.2992, 0.5], ["Pb", "2c", 0.5, 0, 0.5]], "relaxed_in": "r²SCAN", "starting_structure": "a calculated one from the Open Quantum Materials Database"}, "ground_state": {"method": "r²SCAN", "program": "our DFT code", "energy_above_hull_meV_per_atom": 0, "magnetic_order_without_4f_moments": "none"}, "notes_on_the_results": {"notes": ["The plasma frequency is 5.66 eV along c, 5.32 along a and 2.65 along b, with a root mean square of 4.74. On their own k-mesh, these sums have 0.57 states per eV and atom at the Fermi level.", "The resistivity times λ is 10.4 × 10⁻¹⁶ Ω m² along a, 10.5 along c and 29.8 along b, with a harmonic mean of 13.3.", "The remaining notes are on the crystal's structure and ground state.", "Learned potentials relaxed some other structures of this formula and put them higher, and DFT didn't calculate them, so one may still be lower."]}, "run_times": {"this_property": ["Our DFT code, r²SCAN single point with band energies, 5 runs (5 atoms, 448 k-points): from 17 s (bands at 138 k-points) to 23 s (bands at 335 k-points) on 4 vCPUs (AMD EPYC), summing to 99 s.", "Our DFT code, r²SCAN single point with band energies, 3 runs (5 atoms, 448 k-points): from 13 s (bands at 1,134 k-points) to 15 s (bands at 860 k-points) on 16 vCPUs (AMD EPYC), summing to 42 s.", "BoltzTraP2, band interpolation and Boltzmann transport, 4 runs (5 atoms, 5 bands): from 7 s (138 irreducible k-points) to 27 s (2,268 irreducible k-points) on 4 vCPUs (AMD EPYC), summing to 49 s.", "Together these used 21 vCPU-minutes."]}}